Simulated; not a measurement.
{"formula": "Tl2Au4S3", "space_group": "Pmmn", "property": "Mössbauer parameters", "of": {"nucleus": "197Au"}, "method": {"name": "r²SCAN", "program": "dft", "known_error": "Those of linear gold(I) were 11 to 38% too small, and those of square-planar gold(III) up to 1.9 mm/s off, most of all where the measured one is near zero."}, "notes": ["Spin–orbit coupling is left out, which can move the gradients at and beside Tl and Au. In our tests it moved some heavy elements' by next to nothing, and Bi's in Bi₂Se₃ by over half.", "The line was fitted to shifts from −1.47 to +2.45 mm/s, so one outside that range may be further off.", "The remaining notes are on the crystal's structure and ground state.", "The gap in r²SCAN is typically 20 to 30% too narrow, by our tests.", "With spin–orbit coupling a gap in r²SCAN is usually too narrow, so it needn't be nearer the real one than the gap without."], "caution": "The crystal's structure or ground state is in some doubt; see the notes after the results.", "structure": {"origin_choice": 2, "cell": {"a": 7.574, "b": 12.181, "c": 4.804}, "sites": [["Tl", "4f", 0.5257, 0.25, 0.2615], ["Au", "4c", 0, 0, 0], ["Au", "4e", 0.25, 0.0918, 0.5551], ["S", "2a", 0.25, 0.25, 0.8245], ["S", "4e", 0.25, 0.5568, 0.2487]], "relaxed_in": "r²SCAN", "starting_structure": "a measured one from the Crystallography Open Database"}, "values": {"sites": {"Au1": {"isomer_shift_mm_per_s": null, "quadrupole_splitting_mm_per_s": -4.98, "Vzz_1e21_V_per_m2": -46.2, "asymmetry": 0.32, "Vzz_axis": "towards a neighbouring S"}, "Au2": {"isomer_shift_mm_per_s": null, "quadrupole_splitting_mm_per_s": -4.96, "Vzz_1e21_V_per_m2": -46.7, "asymmetry": 0.03, "Vzz_axis": "towards a neighbouring S"}}}, "ground_state": {"method": "r²SCAN", "program": "dft", "energy_above_hull_meV_per_atom": 0, "magnetic_order": "none"}, "notes_on_the_results": {"notes": ["The parameters are for atoms at rest. Velocities are for the γ ray of 77.3 keV. The splitting has the sign of eQVzz, for the ground level's tabulated quadrupole moment Q of +547 mb (Stone, IAEA, INDC(NDS)-0833, 2021). A site's number counts its element's sites in the structure's order.", "At Au1 the isomer shift comes out as +2.49 mm/s.", "At Au2 the isomer shift comes out as +2.51 mm/s.", "By Löwdin's projections in the DFT code, Au1's d orbitals hold 9.64 electrons, and dxy + dx²−y² − (dxz + dyz)/2 − dz² is +0.24, with z along the axis of Vzz; Au2's d orbitals hold 9.63 electrons, and dxy + dx²−y² − (dxz + dyz)/2 − dz² is +0.23, with z along the axis of Vzz. These counts move charge from anions to cations, so they compare only between sites with like neighbours, and to about 0.03 electron. A positive imbalance makes Vzz more positive, but uneven p orbitals, which aren't counted, often outweigh it.", "The isomer shift is against a source in Pt, from the density at the nucleus by a straight line that is fitted to the measured shifts of 12 sites. It misses those by nearly a fifth of their range, so the shift isn't given as a value.", "The remaining notes are on the crystal's structure and ground state.", "Its volume ends 6% larger than in the measured structure from which it began, which is beyond the usual error."]}, "run_times": {"this_property": ["r²SCAN single point with electric field gradients (18 atoms, 108 k-points): 45 s on 4 vCPUs (Intel Xeon).", "r²SCAN single point (18 atoms, 108 k-points): 43 s on 4 vCPUs (AMD EPYC).", "Together these used 5.9 vCPU-minutes."]}}